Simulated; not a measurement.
{"formula": "RbNbO(SO4)2", "space_group": "Pnma", "property": "band gap", "method": {"name": "HSE06, without phonons or spin–orbit coupling, but for the values that name the coupling", "program": "dft"}, "notes": ["Coordinates of k are in the reciprocal axes of the conventional cell."], "values": {"band_gap_eV": 4.63, "gap_type": "direct", "valence_top_at": "Γ", "conduction_bottom_at": "Γ", "least_direct_gap_eV": 4.63, "band_gap_with_spin_orbit_eV": 4.63}, "structure": {"cell": {"a": 17.075, "b": 5.207, "c": 8.861}, "sites": [["Rb", "4c", 0.0632, 0.25, 0.1612], ["Nb", "4c", 0.3095, 0.25, 0.0735], ["S", "4c", 0.0666, 0.25, 0.626], ["S", "4c", 0.3072, 0.25, 0.4734], ["O", "4c", 0.0074, 0.25, 0.7417], ["O", "4c", 0.0417, 0.25, 0.4716], ["O", "4c", 0.2684, 0.25, 0.3266], ["O", "4c", 0.338, 0.25, 0.8907], ["O", "4c", 0.3915, 0.25, 0.4709], ["O", "8d", 0.1209, 0.0227, 0.6563], ["O", "8d", 0.2205, 0.5189, 0.0616]], "relaxed_in": "r²SCAN", "starting_structure": "a calculated one from the Materials Project"}, "ground_state": {"method": "r²SCAN", "program": "dft", "energy_above_hull_meV_per_atom": 0, "band_gap_eV": 3.42, "magnetic_order": "none"}, "notes_on_the_results": {"notes": ["The valence bands are as high at a point near k = (0, 0.17, 0), to within 0.01 eV.", "Spin–orbit coupling doesn't change the gap in r²SCAN on this structure, and so is taken not to change HSE06's."], "on_the_method": {"known_error": "In our tests on 35 oxides of early transition metals to which it gave over 4 eV, HSE06's gap was always wider than the measured one, mostly an edge of absorption, by 1.0 eV on average."}}, "run_times": {"this_property": ["HSE06 single point with band energies (52 atoms, 8 k-points, bands at 5 k-points): 35 s on 32 vCPUs (AMD EPYC).", "r²SCAN+SOC single point with band energies (52 atoms, 12 k-points, with a search for the band edges over many further k-points): 50 s on 16 vCPUs (AMD EPYC).", "Together these used 32 vCPU-minutes.", "Of these, the runs added for a study of the band edges with spin–orbit coupling (methods run: r²SCAN+SOC) used 13 vCPU-minutes.", "A calculation may also rest on runs that weren't added for it."]}}